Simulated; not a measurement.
{"formula": "C16H15NO3", "space_group": "P-1", "property": "effective masses", "method": {"name": "r²SCAN+rVV10 without spin–orbit coupling or phonons, as the bare bands' conductivity masses, averaged over each edge's carriers at 300 K", "program": "The DFT code and BoltzTraP2 26.3.1"}, "notes": ["A carrier's mass is the harmonic mean over directions.", "The distance to the next band is the least at one k-point, among the states within 0.1 eV of the edge.", "A density-of-states mass gives the effective density of states at 300 K, and can lie under the conductivity mass where a band isn't parabolic.", "Values are capped at 50 mₑ. A heavier mass is only rough, and the interpolation's noise can make it far too light.", "Coordinates of k are in the reciprocal axes of the conventional cell.", "The remaining notes are on the crystal's structure and ground state.", "In a crystal of molecules, the gap in r²SCAN+rVV10 was typically 35 to 45% narrower than by G₀W₀ in our tests."], "caution": "The crystal's structure or ground state is in some doubt; see the notes after the results.", "structure": {"cell": {"a": 8.843, "b": 8.097, "c": 10.167, "alpha": 81.59, "beta": 71.39, "gamma": 69.97}, "sites": [["C", "2i", 0.005, 0.3487, 0.2607], ["C", "2i", 0.0651, 0.1732, 0.2248], ["C", "2i", 0.1157, 0.4338, 0.2636], ["C", "2i", 0.1307, 0.1215, 0.5709], ["C", "2i", 0.179, 0.7675, 0.0184], ["C", "2i", 0.2365, 0.0829, 0.1931], ["C", "2i", 0.2889, 0.3446, 0.2293], ["C", "2i", 0.2759, 0.2013, 0.6989], ["C", "2i", 0.2797, 0.2419, 0.8265], ["C", "2i", 0.348, 0.1678, 0.1946], ["C", "2i", 0.4076, 0.6723, 0.8218], ["C", "2i", 0.3983, 0.3142, 0.8325], ["C", "2i", 0.4079, 0.4317, 0.2332], ["C", "2i", 0.4005, 0.2223, 0.5782], ["C", "2i", 0.4781, 0.7094, 0.4146], ["C", "2i", 0.4814, 0.6561, 0.2891], ["H", "2i", -0.0231, 0.1092, 0.2219], ["H", "2i", 0.0097, 0.1003, 0.5934], ["H", "2i", 0.07, 0.5695, 0.2925], ["H", "2i", 0.105, 0.6994, -0.0063], ["H", "2i", 0.1288, 0.5818, 0.7136], ["H", "2i", 0.1484, 0.9025, 0.9757], ["H", "2i", 0.131, 0.2394, 0.5032], ["H", "2i", 0.1583, 0.7633, 0.1297], ["H", "2i", 0.1869, 0.2193, 0.9209], ["H", "2i", 0.2317, 0.0078, 0.5202], ["H", "2i", 0.2849, -0.0543, 0.1673], ["H", "2i", 0.3834, 0.6913, 0.5089], ["H", "2i", 0.4, 0.3451, 0.932], ["H", "2i", 0.4047, 0.1862, 0.4784], ["H", "2i", 0.4812, 0.0945, 0.1698], ["O", "2i", 0.1468, 0.1448, 0.7018], ["O", "2i", 0.3198, 0.7458, 0.7472], ["O", "2i", 0.3557, 0.6759, 0.9601], ["N", "2i", 0.3607, 0.5793, 0.2899]], "relaxed_in": "r²SCAN+rVV10", "starting_structure": "a measured one from the Crystallography Open Database"}, "values": {"electron_mass_mₑ": 25, "electron_masses_by_direction_mₑ": {"at 7° from [110]": 15, "at 8° from the normal to the ab plane": 24, "at 6° from [1−10]": "over 50"}, "electron_density_of_states_mass_mₑ": 11, "effective_density_of_conduction_states_at_300_K_per_cm3": 9.4e+20, "conduction_bottom_at": "zone-boundary point k = (0, 0.5, 0.5)", "distance_to_the_next_conduction_band_eV": 0.0, "hole_mass_mₑ": 36, "hole_masses_by_direction_mₑ": {"at 9° from b": 21, "at 12° from a": 36, "at 4° from the normal to the ab plane": "over 50"}, "hole_density_of_states_mass_mₑ": 13, "effective_density_of_valence_states_at_300_K_per_cm3": 1.2e+21, "valence_top_at": "zone-boundary point k = (0, 0.5, 0)", "distance_to_the_next_valence_band_eV": 0.0}, "ground_state": {"method": "r²SCAN+rVV10", "program": "dft", "energy_above_hull_meV_per_atom": 226, "magnetic_order": "none"}, "notes_on_the_results": {"notes": ["Electrons, whose edge lies at the zone-boundary point k = (0, 0.5, 0.5): 15.3 mₑ at 7° from [110], 24.4 at 8° from the normal to the ab plane and 85 at 6° from [1−10], with a harmonic mean of 25.4. Their density-of-states mass, with all bands and valleys, is 11.2 mₑ. At the edge's own wavevector, the next band lies 0.10 eV higher. Among the states within 0.1 eV of the edge, that vertical distance falls to zero.", "The valence band comes within 0.02 eV of its top at the zone-boundary point k = (0, 0.5, 0.5) too.", "Holes, whose edge lies at the zone-boundary point k = (0, 0.5, 0): 20.7 mₑ at 9° from b, 35.6 at 12° from a and 120 at 4° from the normal to the ab plane, with a harmonic mean of 35.5. Their band comes within 0.02 eV of that edge at the zone-boundary point k = (0, 0.5, 0.5), where the gap counts as direct. Their density-of-states mass, with all bands and valleys, is 13.2 mₑ. At the edge's own wavevector, the next band lies 0.07 eV lower. Among the states within 0.1 eV of the edge, that vertical distance falls to zero.", "The remaining notes are on the crystal's structure and ground state.", "The crystal's relaxation moved far from the starting structure.", "Its volume ends 11% smaller and its cell's b ends 11% shorter than in the measured structure from which it began. The calculation leaves out thermal and zero-point expansion."], "on_the_method": {"known_error": "We have no test on crystals of molecules or on bands as narrow as its electrons' and holes', whose masses depend strongly on the functional, and whose real carriers often hop as small polarons."}}, "run_times": {"this_property": ["r²SCAN+rVV10 single point with band energies, 5 runs (70 atoms, 18 k-points): from 12 s (bands at 1 k-point) to 95 s (bands at 320 k-points) on 16 vCPUs, summing to 3.7 min.", "BoltzTraP2, band interpolation and Boltzmann transport (70 atoms, 4 bands, 124 irreducible k-points): 2 s on 4 vCPUs (AMD EPYC).", "Together these used 59 vCPU-minutes."]}}